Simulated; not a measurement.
{"formula": "FeGa2Se4", "space_group": "I-4", "property": "refractive index and optical absorption", "method": {"name": "r²SCAN by independent particles, moved to HSE06's gap, without excitons, local fields, phonons or spin–orbit coupling", "program": "dft", "known_error": "We have no test on magnets, and in our tests on 54 other crystals with direct gaps over 1.2 eV, it missed the refractive index measured below the gap by 3% on average."}, "notes": ["HSE06 can open a false gap in a magnetic chalcogenide, pnictide or intermetallic compound of V, Cr, Fe, Co or Ni that is really a metal, or make a real gap far too wide: in one of our tests three times the measured one.", "The onsets share the error of HSE06's gap. In our tests on 44 magnetic insulators of 3d metals, HSE06 missed the measured gap, mostly an edge of absorption, by 0.7 eV on average, and was usually too wide.", "The remaining notes are on the crystal's structure and ground state.", "r²SCAN can choose the wrong magnetic order, or give one to a crystal that really has none."], "caution": "Some of these results are doubtful; see the notes after them.", "values": {"refractive_index_at_long_wavelengths": 2.41, "electronic_permittivity": 5.82, "refractive_index_at_589_nm": 2.54, "refractive_index_at_589_nm_by_polarisation": {"across c": 2.55, "along c": 2.53}, "birefringence_at_long_wavelengths": 0.023, "birefringence_at_589_nm": 0.022, "abbe_number": null, "onset_of_direct_absorption_at_1_per_μm_eV": 2.68, "onset_above_band_gap_eV": 0.15, "onset_of_direct_absorption_at_10_per_μm_eV": 3.79, "direct_absorption_at_589_nm_per_μm": 0, "efficiency_of_an_ideal_solar_cell_0.5_μm_thick_by_direct_absorption_percent": 7.4}, "structure": {"cell": {"a": 5.649, "c": 10.729}, "sites": [["Fe", "2a", 0, 0, 0], ["Ga", "2b", 0, 0, 0.5], ["Ga", "2c", 0, 0.5, 0.25], ["Se", "8g", 0.2454, 0.2602, 0.8691]], "relaxed_in": "r²SCAN", "starting_structure": "a calculated one from the Alexandria database"}, "ground_state": {"method": "r²SCAN", "program": "dft", "energy_above_hull_meV_per_atom": 11, "magnetic_order": "antiferromagnetic"}, "notes_on_the_results": {"notes": ["Every transition is moved up by 1.88 eV, which makes the least direct gap 2.68 eV, as in HSE06. The band gap in HSE06 is 2.54 eV, and without phonons nothing is absorbed between the two.", "The transition across r²SCAN's least direct gap is weak: its Kane energy 2|p|²/m is 0.01 eV, as a mean over polarisations (0.00 across c and 0.03 along c). The first transition at that point whose mean Kane energy is 1 eV or more lies 2.76 eV higher.", "Up to 10 eV, the mean ε₂, smoothed by 0.1 eV, has peaks of 0.67 at 2.9 eV and 9.0 at 7.8 eV.", "The mean index rises by 0.1377 from 656 to 486 nm, for an Abbe number of 11.2, which doesn't count, since the crystal absorbs at or near those wavelengths.", "Sunlight (AM1.5G) offers 5.7 mA/cm² above the band gap of 2.54 eV, of which a film 500 nm thick on a mirror, with no reflection at its front, absorbs 3.6 by direct transitions. With only the radiative loss of a perfect absorber with that gap, a film's efficiency would be 7.4%. That is as uncertain as the absorption near the edge.", "The shift exceeds the gap that it corrects, so the strength of the absorption near the edge is uncertain. Where that absorption is strong, the index is uncertain too, even at long wavelengths. In a magnet one shift for all transitions is crude, and those within an ion's own shell, which colour many such crystals, are missing.", "The order of its spins splits polarisations that the given structure makes alike, so the spread of the onsets is unsure, and the birefringence may owe something to that order.", "The remaining notes are on the crystal's structure and ground state.", "Another structure of this formula, one from the Materials Project in space group P-42m, lies 7 meV per atom below the crystal.", "Without a U, the gap in r²SCAN of a compound with moments on an open d shell can be several times too narrow."]}, "run_times": {"this_property": ["HSE06 single point with band energies (14 atoms, 24 k-points, bands at 6 k-points, spin-polarised): 1.9 min on 16 vCPUs (AMD EPYC).", "r²SCAN single point with independent-particle optics (14 atoms, 128 k-points, 64-point k-mesh for the optics, 179 bands, k·p interpolation between the k-points, spin-polarised): 2.0 min on 16 vCPUs (AMD EPYC).", "r²SCAN single point with independent-particle optics (14 atoms, 128 k-points, 1 k-point for the optics, 32 empty bands, spin-polarised): 4.0 min on 16 vCPUs (AMD EPYC).", "Together these used 2.1 vCPU-hours."]}}